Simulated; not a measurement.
{"formula": "Ca3Zn2Al4", "space_group": "C2/m", "property": "surface energy and work function", "of": {"face": "(1 0 0)", "terminations": ["Al, with Al at 0.17 Å beneath it as cut", "Ca, with Zn at 0.85 Å beneath it as cut"]}, "method": {"name": "r²SCAN on a slab", "program": "dft", "known_error": "In our r²SCAN tests, work functions were 0.2 eV too low on average and up to 0.7 (37 faces of 16 crystals), and five elements' mean surface energies within 21% of measurement; compounds' are untested."}, "notes": ["The surface stress is rough: in our test on one face of a metal, it went from 0.8 to 1.9 N/m with the mesh and the thickness.", "The slab's two sides differ, so its energy and stress are their means, and any pair of numbers is in the order of the terminations.", "The slab is bare and stoichiometric. A learned potential (PET-OMat) chose its cut and starting positions, from which r²SCAN relaxed it, with its middle held. A reconstruction may have been missed, and no other thickness was tried."], "structure": {"cell": {"a": 10.735, "b": 4.563, "c": 8.768, "beta": 112.55}, "sites": [["Ca", "2a", 0, 0, 0], ["Ca", "4i", 0.3217, 0, 0.3497], ["Zn", "4i", 0.407, 0, 0.7361], ["Al", "4i", 0.0211, 0, 0.3581], ["Al", "4i", 0.2583, 0, 0.9196]], "relaxed_in": "r²SCAN", "starting_structure": "a calculated one from the Alexandria database", "slab": {"atoms": 27, "thickness_A": 14.9, "surface_cell": {"a": 4.56, "b": 8.77, "gamma": 90.0}}}, "values": {"mean_surface_energy_J_per_m2": 0.9, "work_function_eV": [3.72, 2.34], "mean_tensile_surface_stress_averaged_over_directions_N_per_m": 0.3, "outer_atoms_move_out_from_slab_middle_A": [{"Al": -0.19}, {"Ca": -0.17}]}, "ground_state": {"method": "r²SCAN", "program": "dft", "energy_above_hull_meV_per_atom": 28, "magnetic_order": "none"}, "notes_on_the_results": {"notes": ["The cut breaks 20.0 Ca–Al (3.11 to 3.57 Å), 10.0 Ca–Zn (3.22 Å), 5.0 Ca–Ca (3.63 Å), 2.5 Al–Al (3.05 Å) and 2.5 Zn–Al (2.67 Å) bonds per nm², for the two new faces together.", "Another cut of this face gives 0.89 J/m², as the mean of its two sides."]}, "run_times": {"this_property": ["The learned potential PET-OMat, first guess at the structure, which DFT may not use (9 atoms): 7 s on 4 vCPUs (AMD EPYC).", "The learned potential PET-OMat, screening and relaxations of candidate slabs, 3 runs (at most 112 atoms): from 38 s (1 face) to 3.5 min (15 faces) on 16 vCPUs (Intel Xeon), summing to 5.0 min.", "r²SCAN relaxation in a fixed cell, 5 runs (cell with vacuum): from 41 s (27 atoms, 40 k-points, 6 steps) to 2.1 min (54 atoms, 24 k-points, 5 steps) on 16 vCPUs (Intel Xeon), summing to 6.1 min.", "r²SCAN single point, 9 runs: from 22 s (9 atoms, 1,296 k-points) to 1.8 min (54 atoms, 48 k-points, cell with vacuum) on 16 vCPUs, summing to 8.0 min.", "Together these used 5.1 vCPU-hours.", "These runs were for 5 cuts of its faces together."]}}